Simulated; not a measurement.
{"formula": "Cu2MgSiSe4", "space_group": "I-42m", "property": "Raman spectrum", "method": {"name": "harmonic modes at Γ, from force constants, Born charges and Raman tensors by perturbation theory in r²SCAN, with Placzek's formula for a powder's areas at 532 nm and 300 K, off resonance", "program": "The DFT code, with our own scripts for the modes, their symmetries and their areas", "known_error": "In our tests on 40 insulators, half of 110 measured Raman lines were met within 1.4%, and nine in ten within 7%; the line of largest area was the one that is measured strongest in 8 of 10 crystals (whose spectra we took from memory), and no efficiency was set against a measured one."}, "notes": ["Strongest means of largest area. Widths aren't calculated, and a narrow line may stand taller.", "Only a few kinds of bond are examined in naming a mode's motion, so it may also stretch others.", "Copper's filled 3d levels lie too high in r²SCAN, which often makes the gap far too narrow, so the electrons' response may be several times too large.", "Stability away from Γ wasn't calculated.", "The remaining notes are on the crystal's structure and ground state.", "r²SCAN puts Cu's and Ag's filled d levels too high, so such a compound's gap is typically 0.6 to 1.1 eV too narrow, and can close."], "caution": "Some of these results are doubtful; see the notes after them.", "structure": {"cell": {"a": 5.681, "c": 10.869}, "sites": [["Cu", "4d", 0, 0.5, 0.25], ["Mg", "2a", 0, 0, 0], ["Si", "2b", 0, 0, 0.5], ["Se", "8i", 0.228, 0.228, 0.3718]], "relaxed_in": "r²SCAN", "starting_structure": "a calculated one from the Open Quantum Materials Database"}, "values": {"lines_allowed_by_symmetry": 14, "strongest_line_cm-1": 214, "strongest_line_percent_of_area": 49, "strongest_line_efficiency_1e-9_per_cm_per_sr": 4800, "total_efficiency_1e-9_per_cm_per_sr": 9700, "lines": [{"frequency_cm-1": 62, "symmetry": "E", "area_percent_of_strongest": "<1", "kinetic_energy_and_motion": "Se 56%, Cu 30%"}, {"frequency_cm-1": 69, "symmetry": "B1", "area_percent_of_strongest": 3, "kinetic_energy_and_motion": "Cu 76%, Se 24%"}, {"frequency_cm-1": 99, "symmetry": "E", "area_percent_of_strongest": 8, "kinetic_energy_and_motion": "Cu 61%, Se 33%"}, {"frequency_cm-1": 118, "symmetry": "B2", "area_percent_of_strongest": "<1", "kinetic_energy_and_motion": "Se 58%, Mg 28%"}, {"frequency_cm-1": 147, "symmetry": "B2", "area_percent_of_strongest": "<1", "kinetic_energy_and_motion": "Cu 68%, Se 28%; stretches Cu–Se"}, {"frequency_cm-1": 172, "symmetry": "E", "area_percent_of_strongest": 4, "kinetic_energy_and_motion": "Cu 48%, Se 47%; stretches Cu–Se"}, {"frequency_cm-1": 175, "symmetry": "A1", "area_percent_of_strongest": 12, "kinetic_energy_and_motion": "Se 100%"}, {"frequency_cm-1": 194, "symmetry": "E", "area_percent_of_strongest": 63, "kinetic_energy_and_motion": "Se 64%, Cu 35%; stretches Cu–Se"}, {"frequency_cm-1": 207, "symmetry": "B1", "area_percent_of_strongest": 8, "kinetic_energy_and_motion": "Se 76%, Cu 24%; stretches Cu–Se"}, {"frequency_cm-1": 214, "symmetry": "A1", "area_percent_of_strongest": 100, "kinetic_energy_and_motion": "Se 100%"}, {"frequency_cm-1": 268, "symmetry": "E", "area_percent_of_strongest": 1, "kinetic_energy_and_motion": "Mg 80%, Se 20%"}, {"frequency_cm-1": 273, "symmetry": "B2", "area_percent_of_strongest": "<1", "kinetic_energy_and_motion": "Mg 64%, Se 36%"}, {"frequency_cm-1": 383, "symmetry": "E", "area_percent_of_strongest": "<1", "kinetic_energy_and_motion": "Si 83%, Se 16%; stretches Si–Se"}, {"frequency_cm-1": 408, "symmetry": "B2", "area_percent_of_strongest": "<1", "kinetic_energy_and_motion": "Si 83%; stretches Si–Se"}], "optical_modes_by_where_symmetry_allows_them": {"Raman": "2A1 + 2B1", "Raman and infrared": "4B2 + 6E", "neither Raman nor infrared": "A2"}, "mean_electronic_permittivity": 7.19}, "ground_state": {"method": "r²SCAN", "program": "dft", "energy_above_hull_meV_per_atom": 15, "magnetic_order": "none"}, "notes_on_the_results": {"notes": ["In the vibration at 214 cm⁻¹, with the largest move of an atom taken as 0.1 Å, the first-order changes of length include +0.10 Å for Si–Se (2.30 Å long), −0.04 Å for Cu–Se (2.41 Å long) and −0.03 Å for Mg–Se (2.59 Å long).", "With a least direct gap of only 1.24 eV in r²SCAN, the Raman strengths are rough, and in our test a gap of 1.2 eV gave ZnO the wrong strongest line. They grow fast as a gap narrows, so any error in the gap shows in them, and a laser of 2.33 eV that is near the real gap, or above it, gives other strengths, by resonance.", "Polar modes are given at their transverse frequencies, with only the Raman area that is scattered within about 15 cm⁻¹ of those. Their longitudinal and oblique waves scatter at other frequencies, up to 431 cm⁻¹, and are left out of the lines, the total and the shares."]}, "run_times": {"this_property": ["r²SCAN DFPT Γ-point phonons, permittivity and Born charges with their ground state (8 atoms, 147 k-points, further k-points of its own for the field's response): 39 s on 16 vCPUs (AMD EPYC).", "r²SCAN DFPT Raman tensors and χ⁽²⁾ with their ground state (8 atoms, 4×4×4 k-mesh, 8×8×8 k-mesh for the density and further k-points of its own for the field's response): 8.9 min on 16 vCPUs (Intel Xeon).", "Together these used 2.5 vCPU-hours."]}}